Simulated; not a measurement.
{"material": "amorphous B₀.₅Ti₀.₅O₁.₅N₀.₁₇ on 4H-SiC", "family": "amorphous insulators on GaN and silicon carbide", "design": {"channel": "4H-SiC", "host": "B", "guest": "Ti", "share": 0.5, "nitrogen": 0.1}, "what": "one periodic stack of amorphous B₀.₅Ti₀.₅O₁.₅N₀.₁₇ and 4H-SiC(0001), with two interfaces", "formula": "Ti20B20C120H24N8O70Si120", "method": "Quenched from the melt with the learned potential PET-MAD, and partly relaxed in r²SCAN with the channel's inner planes held. The barriers use this stack's line-up, HSE06 edges for the channel, and dielectric-dependent PBE0 edges for the vibrating glass. The channel is two mirrored halves, whose backs are capped with hydrogen and face each other across a gap.", "check_against_measurements": {"summary": "Barriers for holes were compared with 18 photoemission values from three groups, mostly of simple oxides on GaN. A change of insulator within one group's values was 0.63 eV off, against 1.03 eV for predicting no change, but among the metal oxides alone it was hardly better than predicting no change. Barriers for electrons failed the same check (1.6 eV off, no better than no change), and oxynitrides, the interface's own dipole and the other properties are unchecked.", "properties": {"barrier for holes": {"bar": "missed, with an error in a change of 0.63 eV, where 0.5 was allowed and predicting no change gives 1.03", "least_change_taken_as_resolved": "0.65 eV"}}, "failed": {"barrier for electrons": "an error in a change of 1.63 eV, against a bar of 0.50 and 1.60 for predicting no change"}}, "known_limit": "Against 12 measured cases on GaN and SiC, ten of this method's conduction edges were within about 0.8 eV, as often high as low. MgO's was about 3 eV too low, and that of an oxide of Al and Ti 1.5 eV too high. So a change in the barrier for electrons between insulators was no better than predicting none.", "caveats": ["By our own rule, a cell is partly crystallised if its cations' strongest Bragg peak is over half a perfect crystal's. Glassy ones have 0.15 to 0.4 of it, and some lie between.", "The hybrid's gaps of these glasses can miss those of real films by about 2 eV either way. Silica's is 9.9 eV against a measured 8.9 (Afanas'ev and Stesmans, 2000), and MgO's barriers on GaN are 2.3 eV for holes and 0.1 for electrons, against a measured 1.2 and 2.8 (Supardan and colleagues, 2019)."], "quench_ps": 13.8, "partly_crystallised": false, "strongest_bragg_peak_of_the_cations": 0.253, "barriers_ev": {"electrons": 0.84, "holes": 1.096}, "r2scan_gap_at_one_k_point_ev": 1.691, "largest_force_left_ev_angstrom": 0.091, "structure_from_learned_potential": {"lattice_angstrom": [[9.228, 5.328, 0.0], [-9.228, 5.328, 0.0], [0.0, 0.0, 45.092]], "sites_fractional": [["Si", 0.0001, 0.5074, 0.6079], ["Si", 0.1646, 0.8313, 0.6066], ["Si", 0.9986, 0.0091, 0.6101], ["Si", 0.1716, 0.3372, 0.6079], ["Si", 0.3332, 0.6664, 0.6075], ["Si", 0.3273, 0.1609, 0.6079], ["Si", 0.4972, 0.5007, 0.6077], ["Si", 0.6627, 0.8305, 0.6071], ["Si", 0.4955, 0.9989, 0.6063], ["Si", 0.6624, 0.335, 0.6082], ["Si", 0.8285, 0.6691, 0.6072], ["Si", 0.8252, 0.1616, 0.6083], ["C", 0.1673, 0.6673, 0.593], ["C", 0.3296, 0.9975, 0.5929], ["C", 0.1648, 0.1678, 0.5942], ["C", 0.3334, 0.5024, 0.593], ["C", 0.4983, 0.834, 0.5936], ["C", 0.4944, 0.3315, 0.5946], ["C", 0.6628, 0.6654, 0.5927], ["C", 0.8308, 0.9988, 0.5941], ["C", 0.6629, 0.1676, 0.5941], ["C", 0.831, 0.5016, 0.5942], ["C", 0.9991, 0.8382, 0.5955], ["C", 0.9976, 0.334, 0.5967], ["Si", 0.167, 0.6667, 0.5516], ["Si", 0.3326, 0.9994, 0.5514], ["Si", 0.1662, 0.1666, 0.5522], ["Si", 0.3336, 0.5005, 0.5516], ["Si", 0.4996, 0.8332, 0.5517], ["Si", 0.4988, 0.333, 0.5523], ["Si", 0.6658, 0.6662, 0.5515], ["Si", 0.8333, 0.9996, 0.5522], ["Si", 0.6661, 0.1669, 0.552], ["Si", 0.8328, 0.5002, 0.5521], ["Si", 0.9998, 0.8349, 0.5525], ["Si", 0.9995, 0.3334, 0.5529], ["C", 0.1667, 0.5, 0.5381], ["C", 0.3333, 0.8333, 0.5381], ["C", 0.1667, 1.0, 0.5381], ["C", 0.3333, 0.3333, 0.5381], ["C", 0.5, 0.6667, 0.5381], ["C", 0.5, 0.1667, 0.5381], ["C", 0.6667, 0.5, 0.5381], ["C", 0.8333, 0.8333, 0.5381], ["C", 0.6667, 1.0, 0.5381], ["C", 0.8333, 0.3333, 0.5381], ["C", 0.0, 0.6667, 0.5381], ["C", 0.0, 0.1667, 0.5381], ["Si", 0.1667, 0.5, 0.4961], ["Si", 0.3333, 0.8333, 0.4961], ["Si", 0.1667, 1.0, 0.4961], ["Si", 0.3333, 0.3333, 0.4961], ["Si", 0.5, 0.6667, 0.4961], ["Si", 0.5, 0.1667, 0.4961], ["Si", 0.6667, 0.5, 0.4961], ["Si", 0.8333, 0.8333, 0.4961], ["Si", 0.6667, 1.0, 0.4961], ["Si", 0.8333, 0.3333, 0.4961], ["Si", 0.0, 0.6667, 0.4961], ["Si", 0.0, 0.1667, 0.4961], ["C", 0.1667, 0.6667, 0.4821], ["C", 0.3333, 0.0, 0.4821], ["C", 0.1667, 0.1667, 0.4821], ["C", 0.3333, 0.5, 0.4821], ["C", 0.5, 0.8333, 0.4821], ["C", 0.5, 0.3333, 0.4821], ["C", 0.6667, 0.6667, 0.4821], ["C", 0.8333, 0.0, 0.4821], ["C", 0.6667, 0.1667, 0.4821], ["C", 0.8333, 0.5, 0.4821], ["C", 0.0, 0.8333, 0.4821], ["C", 0.0, 0.3333, 0.4821], ["Si", 0.1667, 0.6667, 0.4402], ["Si", 0.3333, 0.0, 0.4402], ["Si", 0.1667, 0.1667, 0.4402], ["Si", 0.3333, 0.5, 0.4402], ["Si", 0.5, 0.8333, 0.4402], ["Si", 0.5, 0.3333, 0.4402], ["Si", 0.6667, 0.6667, 0.4402], ["Si", 0.8333, 0.0, 0.4402], ["Si", 0.6667, 0.1667, 0.4402], ["Si", 0.8333, 0.5, 0.4402], ["Si", 0.0, 0.8333, 0.4402], ["Si", 0.0, 0.3333, 0.4402], ["C", 1.0, 0.5, 0.4264], ["C", 0.1667, 0.8333, 0.4264], ["C", 0.0, 0.0, 0.4264], ["C", 0.1667, 0.3333, 0.4264], ["C", 0.3333, 0.6667, 0.4264], ["C", 0.3333, 0.1667, 0.4264], ["C", 0.5, 0.5, 0.4264], ["C", 0.6667, 0.8333, 0.4264], ["C", 0.5, 1.0, 0.4264], ["C", 0.6667, 0.3333, 0.4264], ["C", 0.8333, 0.6667, 0.4264], ["C", 0.8333, 0.1667, 0.4264], ["Si", 1.0, 0.5, 0.3844], ["Si", 0.1667, 0.8333, 0.3844], ["Si", 0.0, 0.0, 0.3844], ["Si", 0.1667, 0.3333, 0.3844], ["Si", 0.3333, 0.6667, 0.3844], ["Si", 0.3333, 0.1667, 0.3844], ["Si", 0.5, 0.5, 0.3844], ["Si", 0.6667, 0.8333, 0.3844], ["Si", 0.5, 1.0, 0.3844], ["Si", 0.6667, 0.3333, 0.3844], ["Si", 0.8333, 0.6667, 0.3844], ["Si", 0.8333, 0.1667, 0.3844], ["C", 0.1667, 0.6667, 0.3704], ["C", 0.3333, 0.0, 0.3704], ["C", 0.1667, 0.1667, 0.3704], ["C", 0.3333, 0.5, 0.3704], ["C", 0.5, 0.8333, 0.3704], ["C", 0.5, 0.3333, 0.3704], ["C", 0.6667, 0.6667, 0.3704], ["C", 0.8333, 0.0, 0.3704], ["C", 0.6667, 0.1667, 0.3704], ["C", 0.8333, 0.5, 0.3704], ["C", 0.0, 0.8333, 0.3704], ["C", 0.0, 0.3333, 0.3704], ["H", 0.1667, 0.6667, 0.3467], ["H", 0.3333, 0.0, 0.3467], ["H", 0.1667, 0.1667, 0.3467], ["H", 0.3333, 0.5, 0.3467], ["H", 0.5, 0.8333, 0.3467], ["H", 0.5, 0.3333, 0.3467], ["H", 0.6667, 0.6667, 0.3467], ["H", 0.8333, 0.0, 0.3467], ["H", 0.6667, 0.1667, 0.3467], ["H", 0.8333, 0.5, 0.3467], ["H", 0.0, 0.8333, 0.3467], ["H", 0.0, 0.3333, 0.3467], ["Si", 0.0011, 0.499, 0.9983], ["Si", 0.1688, 0.834, 0.0007], ["Si", 0.0016, 0.0005, 0.0015], ["Si", 0.1662, 0.3299, 0.001], ["Si", 0.3348, 0.6702, 0.0016], ["Si", 0.3309, 0.1733, 0.0009], ["Si", 0.502, 0.5032, 0.0079], ["Si", 0.6703, 0.8439, 0.9973], ["Si", 0.4938, 0.0019, 0.9992], ["Si", 0.6598, 0.3316, 0.9989], ["Si", 0.8409, 0.6713, 0.998], ["Si", 0.8334, 0.1704, 0.0012], ["C", 0.1658, 0.6659, 0.0145], ["C", 0.331, 0.0048, 0.0143], ["C", 0.1657, 0.1671, 0.0155], ["C", 0.3335, 0.5007, 0.0143], ["C", 0.5022, 0.8376, 0.0132], ["C", 0.5001, 0.3358, 0.0155], ["C", 0.6703, 0.6724, 0.0115], ["C", 0.8343, 0.0026, 0.014], ["C", 0.6636, 0.1679, 0.0135], ["C", 0.8311, 0.4986, 0.0115], ["C", 0.0014, 0.8332, 0.0146], ["C", 0.0027, 0.3357, 0.014], ["Si", 0.166, 0.6666, 0.0559], ["Si", 0.3325, 0.0006, 0.0559], ["Si", 0.1661, 0.166, 0.0566], ["Si", 0.3326, 0.4999, 0.0569], ["Si", 0.501, 0.8351, 0.0554], ["Si", 0.5002, 0.333, 0.0572], ["Si", 0.6684, 0.6689, 0.0558], ["Si", 0.833, 0.0004, 0.0558], ["Si", 0.6659, 0.1669, 0.0555], ["Si", 0.8334, 0.4997, 0.0548], ["Si", 0.0007, 0.833, 0.056], ["Si", 0.0004, 0.3338, 0.0558], ["C", 0.1667, 0.5, 0.0697], ["C", 0.3333, 0.8333, 0.0697], ["C", 0.1667, 1.0, 0.0697], ["C", 0.3333, 0.3333, 0.0697], ["C", 0.5, 0.6667, 0.0697], ["C", 0.5, 0.1667, 0.0697], ["C", 0.6667, 0.5, 0.0697], ["C", 0.8333, 0.8333, 0.0697], ["C", 0.6667, 1.0, 0.0697], ["C", 0.8333, 0.3333, 0.0697], ["C", 0.0, 0.6667, 0.0697], ["C", 0.0, 0.1667, 0.0697], ["Si", 0.1667, 0.5, 0.1117], ["Si", 0.3333, 0.8333, 0.1117], ["Si", 0.1667, 1.0, 0.1117], ["Si", 0.3333, 0.3333, 0.1117], ["Si", 0.5, 0.6667, 0.1117], ["Si", 0.5, 0.1667, 0.1117], ["Si", 0.6667, 0.5, 0.1117], ["Si", 0.8333, 0.8333, 0.1117], ["Si", 0.6667, 1.0, 0.1117], ["Si", 0.8333, 0.3333, 0.1117], ["Si", 0.0, 0.6667, 0.1117], ["Si", 0.0, 0.1667, 0.1117], ["C", 0.1667, 0.6667, 0.1257], ["C", 0.3333, 0.0, 0.1257], ["C", 0.1667, 0.1667, 0.1257], ["C", 0.3333, 0.5, 0.1257], ["C", 0.5, 0.8333, 0.1257], ["C", 0.5, 0.3333, 0.1257], ["C", 0.6667, 0.6667, 0.1257], ["C", 0.8333, 0.0, 0.1257], ["C", 0.6667, 0.1667, 0.1257], ["C", 0.8333, 0.5, 0.1257], ["C", 0.0, 0.8333, 0.1257], ["C", 0.0, 0.3333, 0.1257], ["Si", 0.1667, 0.6667, 0.1675], ["Si", 0.3333, 0.0, 0.1675], ["Si", 0.1667, 0.1667, 0.1675], ["Si", 0.3333, 0.5, 0.1675], ["Si", 0.5, 0.8333, 0.1675], ["Si", 0.5, 0.3333, 0.1675], ["Si", 0.6667, 0.6667, 0.1675], ["Si", 0.8333, 0.0, 0.1675], ["Si", 0.6667, 0.1667, 0.1675], ["Si", 0.8333, 0.5, 0.1675], ["Si", 0.0, 0.8333, 0.1675], ["Si", 0.0, 0.3333, 0.1675], ["C", 1.0, 0.5, 0.1814], ["C", 0.1667, 0.8333, 0.1814], ["C", 0.0, 0.0, 0.1814], ["C", 0.1667, 0.3333, 0.1814], ["C", 0.3333, 0.6667, 0.1814], ["C", 0.3333, 0.1667, 0.1814], ["C", 0.5, 0.5, 0.1814], ["C", 0.6667, 0.8333, 0.1814], ["C", 0.5, 1.0, 0.1814], ["C", 0.6667, 0.3333, 0.1814], ["C", 0.8333, 0.6667, 0.1814], ["C", 0.8333, 0.1667, 0.1814], ["Si", 1.0, 0.5, 0.2234], ["Si", 0.1667, 0.8333, 0.2234], ["Si", 0.0, 0.0, 0.2234], ["Si", 0.1667, 0.3333, 0.2234], ["Si", 0.3333, 0.6667, 0.2234], ["Si", 0.3333, 0.1667, 0.2234], ["Si", 0.5, 0.5, 0.2234], ["Si", 0.6667, 0.8333, 0.2234], ["Si", 0.5, 1.0, 0.2234], ["Si", 0.6667, 0.3333, 0.2234], ["Si", 0.8333, 0.6667, 0.2234], ["Si", 0.8333, 0.1667, 0.2234], ["C", 0.1667, 0.6667, 0.2373], ["C", 0.3333, 0.0, 0.2373], ["C", 0.1667, 0.1667, 0.2373], ["C", 0.3333, 0.5, 0.2373], ["C", 0.5, 0.8333, 0.2373], ["C", 0.5, 0.3333, 0.2373], ["C", 0.6667, 0.6667, 0.2373], ["C", 0.8333, 0.0, 0.2373], ["C", 0.6667, 0.1667, 0.2373], ["C", 0.8333, 0.5, 0.2373], ["C", 0.0, 0.8333, 0.2373], ["C", 0.0, 0.3333, 0.2373], ["H", 0.1667, 0.6667, 0.2611], ["H", 0.3333, 0.0, 0.2611], ["H", 0.1667, 0.1667, 0.2611], ["H", 0.3333, 0.5, 0.2611], ["H", 0.5, 0.8333, 0.2611], ["H", 0.5, 0.3333, 0.2611], ["H", 0.6667, 0.6667, 0.2611], ["H", 0.8333, 0.0, 0.2611], ["H", 0.6667, 0.1667, 0.2611], ["H", 0.8333, 0.5, 0.2611], ["H", 0.0, 0.8333, 0.2611], ["H", 0.0, 0.3333, 0.2611], ["O", 0.2315, 0.5626, 0.9111], ["B", 0.899, 0.4332, 0.7274], ["Ti", 0.6432, 0.3198, 0.6846], ["B", 0.257, 0.2686, 0.9485], ["N", 0.7991, 0.9569, 0.8343], ["O", 0.7991, 0.7876, 0.6974], ["O", 0.2426, 0.926, 0.7429], ["O", 0.9757, 0.7962, 0.7267], ["O", 0.236, 0.6633, 0.7453], ["O", 0.3292, 0.8274, 0.9164], ["Ti", 0.747, 0.992, 0.7969], ["Ti", 0.8531, 0.2685, 0.8771], ["Ti", 0.6537, 0.1824, 0.8297], ["O", 0.4111, 0.6455, 0.8061], ["O", 0.4655, 0.1626, 0.6928], ["O", 0.7961, 0.3515, 0.8501], ["O", 0.3686, 0.105, 0.7782], ["O", 0.3479, 0.8568, 0.6917], ["O", 0.6448, 0.8112, 0.6432], ["B", 0.8719, 0.7146, 0.7985], ["O", 0.5386, 0.9655, 0.8141], ["O", 0.2527, 0.2849, 0.919], ["O", 0.289, 0.7214, 0.8635], ["O", 0.6306, 0.8253, 0.7726], ["O", 0.8625, 0.6958, 0.9626], ["B", 0.0006, 0.9817, 0.7766], ["O", 0.7553, 0.3952, 0.7224], ["O", 0.5106, 0.2205, 0.8203], ["O", 0.426, 0.546, 0.887], ["O", 0.4681, 0.0033, 0.9642], ["O", 0.7981, 0.1282, 0.6433], ["B", 0.9351, 0.3041, 0.7933], ["O", 0.4791, 0.9857, 0.6433], ["O", 0.5979, 0.8306, 0.9113], ["O", 0.4993, 0.5129, 0.6444], ["Ti", 0.3259, 0.9784, 0.9331], ["O", 0.8313, 0.8706, 0.9189], ["N", 0.3458, 0.2126, 0.9631], ["B", 0.7222, 0.9022, 0.9313], ["O", 0.1628, 0.8143, 0.6439], ["O", 0.4662, 0.1691, 0.9223], ["O", 0.1602, 0.4575, 0.6908], ["O", 0.0129, 0.5476, 0.6435], ["O", 0.0129, 0.0004, 0.9658], ["O", 0.8362, 0.1868, 0.966], ["Ti", 0.242, 0.5629, 0.7778], ["B", 0.3704, 0.4489, 0.7319], ["B", 0.061, 0.6675, 0.8171], ["O", 0.4932, 0.671, 0.6885], ["O", 0.9402, 0.6326, 0.8005], ["B", 0.2043, 0.2181, 0.8327], ["O", 0.0674, 0.4138, 0.8704], ["O", 0.3008, 0.235, 0.8114], ["O", 0.9288, 0.1301, 0.871], ["O", 0.9646, 0.571, 0.7391], ["O", 0.2084, 0.3543, 0.6433], ["O", 0.6758, 0.6, 0.7484], ["B", 0.0805, 0.6778, 0.6585], ["O", 0.9074, 0.0333, 0.7748], ["Ti", 0.5772, 0.6455, 0.7791], ["N", 0.0144, 0.5075, 0.9607], ["Ti", 0.4029, 0.7869, 0.8268], ["Ti", 0.1928, 0.6594, 0.9416], ["O", 0.001, 0.0444, 0.6459], ["Ti", 0.1523, 0.748, 0.7256], ["O", 0.1777, 0.8257, 0.9641], ["N", 0.0695, 0.4051, 0.7877], ["O", 0.0027, 0.5849, 0.9129], ["O", 0.6578, 0.9829, 0.6849], ["O", 0.0397, 0.0011, 0.6953], ["O", 0.6526, 0.3377, 0.6439], ["Ti", 0.9734, 0.8613, 0.9378], ["B", 0.3924, 0.1871, 0.8032], ["O", 0.6171, 0.3164, 0.9632], ["Ti", 0.2431, 0.3982, 0.8894], ["B", 0.9455, 0.4601, 0.9319], ["Ti", 0.3564, 0.0135, 0.6694], ["O", 0.3395, 0.663, 0.6444], ["O", 0.6833, 0.8611, 0.9619], ["B", 0.0163, 0.0866, 0.6752], ["O", 0.9669, 0.856, 0.7914], ["N", 0.3793, 0.5025, 0.7587], ["B", 0.2451, 0.0283, 0.7615], ["O", 0.182, 0.3188, 0.9653], ["O", 0.3594, 0.3975, 0.7057], ["Ti", 0.3219, 0.4913, 0.6709], ["N", 0.6657, 0.0994, 0.8681], ["O", 0.0643, 0.1073, 0.8296], ["N", 0.8624, 0.3173, 0.9199], ["O", 0.7261, 0.657, 0.8031], ["Ti", 0.7135, 0.9621, 0.8744], ["O", 0.0053, 0.1992, 0.6874], ["O", 0.3124, 0.1233, 0.6434], ["Ti", 0.7979, 0.6045, 0.7232], ["B", 0.9379, 0.069, 0.8442], ["Ti", 0.4904, 0.8261, 0.6727], ["B", 0.4849, 0.2377, 0.9483], ["Ti", 0.6698, 0.6675, 0.6676], ["O", 0.5366, 0.8023, 0.8578], ["B", 0.9426, 0.8687, 0.706], ["O", 0.813, 0.6783, 0.643], ["O", 0.7485, 0.2318, 0.6836], ["O", 0.6674, 0.5145, 0.6898], ["Ti", 0.1021, 0.5959, 0.8763], ["O", 0.147, 0.9434, 0.9182], ["O", 0.3298, 0.6609, 0.9658], ["B", 0.8227, 0.1858, 0.9362], ["O", 0.0668, 0.6796, 0.6877], ["O", 0.2441, 0.3059, 0.8566], ["N", 0.7986, 0.2004, 0.8003], ["O", 0.1995, 0.7039, 0.807], ["B", 0.7355, 0.1128, 0.6705], ["O", 0.9552, 0.346, 0.721], ["O", 0.1337, 0.0571, 0.7635], ["B", 0.0389, 0.3326, 0.6993], ["O", 0.7753, 0.0562, 0.9221], ["O", 0.0361, 0.661, 0.8473], ["Ti", 0.4266, 0.7158, 0.8924]]}, "structure_after_r2scan": {"lattice_angstrom": [[9.228, 5.328, 0.0], [-9.228, 5.328, 0.0], [0.0, 0.0, 45.092]], "sites_fractional": [["Si", 0.0005, 0.505, 0.6076], ["Si", 0.1646, 0.8288, 0.6067], ["Si", 0.9997, 0.0064, 0.6093], ["Si", 0.173, 0.335, 0.6076], ["Si", 0.3342, 0.6643, 0.6075], ["Si", 0.3286, 0.159, 0.6079], ["Si", 0.4993, 0.4993, 0.6076], ["Si", 0.664, 0.8292, 0.6071], ["Si", 0.4964, 0.9969, 0.6064], ["Si", 0.6635, 0.3328, 0.6081], ["Si", 0.8295, 0.6677, 0.6066], ["Si", 0.8268, 0.1597, 0.608], ["C", 0.1682, 0.6655, 0.593], ["C", 0.3304, 0.9955, 0.593], ["C", 0.1662, 0.1659, 0.5939], ["C", 0.3346, 0.5009, 0.5929], ["C", 0.4991, 0.8324, 0.5936], ["C", 0.4956, 0.3299, 0.5945], ["C", 0.6639, 0.6645, 0.5925], ["C", 0.8319, 0.9973, 0.5938], ["C", 0.6639, 0.1658, 0.5941], ["C", 0.8315, 0.4998, 0.594], ["C", 0.0001, 0.8364, 0.5951], ["C", 0.9988, 0.3323, 0.5966], ["Si", 0.1674, 0.6665, 0.5516], ["Si", 0.3327, 0.999, 0.5516], ["Si", 0.1666, 0.1663, 0.5521], ["Si", 0.3338, 0.5004, 0.5516], ["Si", 0.4997, 0.8329, 0.5518], ["Si", 0.4988, 0.3327, 0.5523], ["Si", 0.6658, 0.6661, 0.5515], ["Si", 0.8333, 0.9991, 0.5521], ["Si", 0.6661, 0.1665, 0.5521], ["Si", 0.8327, 0.4997, 0.5521], ["Si", 0.0, 0.8346, 0.5524], ["Si", 0.9997, 0.3331, 0.5529], ["C", 0.1667, 0.5, 0.5381], ["C", 0.3333, 0.8333, 0.5381], ["C", 0.1667, 1.0, 0.5381], ["C", 0.3333, 0.3333, 0.5381], ["C", 0.5, 0.6667, 0.5381], ["C", 0.5, 0.1667, 0.5381], ["C", 0.6667, 0.5, 0.5381], ["C", 0.8333, 0.8333, 0.5381], ["C", 0.6667, 1.0, 0.5381], ["C", 0.8333, 0.3333, 0.5381], ["C", 0.0, 0.6667, 0.5381], ["C", 0.0, 0.1667, 0.5381], ["Si", 0.1667, 0.5, 0.4961], ["Si", 0.3333, 0.8333, 0.4961], ["Si", 0.1667, 1.0, 0.4961], ["Si", 0.3333, 0.3333, 0.4961], ["Si", 0.5, 0.6667, 0.4961], ["Si", 0.5, 0.1667, 0.4961], ["Si", 0.6667, 0.5, 0.4961], ["Si", 0.8333, 0.8333, 0.4961], ["Si", 0.6667, 1.0, 0.4961], ["Si", 0.8333, 0.3333, 0.4961], ["Si", 0.0, 0.6667, 0.4961], ["Si", 0.0, 0.1667, 0.4961], ["C", 0.1667, 0.6667, 0.4821], ["C", 0.3333, 0.0, 0.4821], ["C", 0.1667, 0.1667, 0.4821], ["C", 0.3333, 0.5, 0.4821], ["C", 0.5, 0.8333, 0.4821], ["C", 0.5, 0.3333, 0.4821], ["C", 0.6667, 0.6667, 0.4821], ["C", 0.8333, 0.0, 0.4821], ["C", 0.6667, 0.1667, 0.4821], ["C", 0.8333, 0.5, 0.4821], ["C", 0.0, 0.8333, 0.4821], ["C", 0.0, 0.3333, 0.4821], ["Si", 0.1667, 0.6667, 0.4402], ["Si", 0.3333, 0.0, 0.4402], ["Si", 0.1667, 0.1667, 0.4402], ["Si", 0.3333, 0.5, 0.4402], ["Si", 0.5, 0.8333, 0.4402], ["Si", 0.5, 0.3333, 0.4402], ["Si", 0.6667, 0.6667, 0.4402], ["Si", 0.8333, 0.0, 0.4402], ["Si", 0.6667, 0.1667, 0.4402], ["Si", 0.8333, 0.5, 0.4402], ["Si", 0.0, 0.8333, 0.4402], ["Si", 0.0, 0.3333, 0.4402], ["C", 1.0, 0.5, 0.4264], ["C", 0.1667, 0.8333, 0.4264], ["C", 0.0, 0.0, 0.4264], ["C", 0.1667, 0.3333, 0.4264], ["C", 0.3333, 0.6667, 0.4264], ["C", 0.3333, 0.1667, 0.4264], ["C", 0.5, 0.5, 0.4264], ["C", 0.6667, 0.8333, 0.4264], ["C", 0.5, 1.0, 0.4264], ["C", 0.6667, 0.3333, 0.4264], ["C", 0.8333, 0.6667, 0.4264], ["C", 0.8333, 0.1667, 0.4264], ["Si", 1.0, 0.5, 0.3844], ["Si", 0.1667, 0.8333, 0.3844], ["Si", 0.0, 0.0, 0.3844], ["Si", 0.1667, 0.3333, 0.3844], ["Si", 0.3333, 0.6667, 0.3844], ["Si", 0.3333, 0.1667, 0.3844], ["Si", 0.5, 0.5, 0.3844], ["Si", 0.6667, 0.8333, 0.3844], ["Si", 0.5, 1.0, 0.3844], ["Si", 0.6667, 0.3333, 0.3844], ["Si", 0.8333, 0.6667, 0.3844], ["Si", 0.8333, 0.1667, 0.3844], ["C", 0.1667, 0.6667, 0.3704], ["C", 0.3333, 0.0, 0.3704], ["C", 0.1667, 0.1667, 0.3704], ["C", 0.3333, 0.5, 0.3704], ["C", 0.5, 0.8333, 0.3704], ["C", 0.5, 0.3333, 0.3704], ["C", 0.6667, 0.6667, 0.3704], ["C", 0.8333, 0.0, 0.3704], ["C", 0.6667, 0.1667, 0.3704], ["C", 0.8333, 0.5, 0.3704], ["C", 0.0, 0.8333, 0.3704], ["C", 0.0, 0.3333, 0.3704], ["H", 0.1667, 0.6667, 0.3467], ["H", 0.3333, 0.0, 0.3467], ["H", 0.1667, 0.1667, 0.3467], ["H", 0.3333, 0.5, 0.3467], ["H", 0.5, 0.8333, 0.3467], ["H", 0.5, 0.3333, 0.3467], ["H", 0.6667, 0.6667, 0.3467], ["H", 0.8333, 0.0, 0.3467], ["H", 0.6667, 0.1667, 0.3467], ["H", 0.8333, 0.5, 0.3467], ["H", 0.0, 0.8333, 0.3467], ["H", 0.0, 0.3333, 0.3467], ["Si", 0.003, 0.4983, 0.9973], ["Si", 0.17, 0.8329, 0.0001], ["Si", 0.0021, 0.0002, 0.0011], ["Si", 0.1673, 0.3289, 0.001], ["Si", 0.3361, 0.6691, 0.0012], ["Si", 0.332, 0.1716, 0.0012], ["Si", 0.5024, 0.5024, 0.0077], ["Si", 0.6718, 0.8421, 0.9974], ["Si", 0.495, 0.0002, 0.9988], ["Si", 0.661, 0.3305, 0.9987], ["Si", 0.8417, 0.6702, 0.9976], ["Si", 0.8333, 0.1693, 0.0011], ["C", 0.167, 0.6653, 0.0141], ["C", 0.3322, 0.0032, 0.0142], ["C", 0.1662, 0.1658, 0.0155], ["C", 0.3338, 0.5, 0.0144], ["C", 0.5035, 0.8364, 0.0131], ["C", 0.5012, 0.3354, 0.0155], ["C", 0.6713, 0.6713, 0.0116], ["C", 0.8353, 0.0023, 0.0139], ["C", 0.664, 0.1667, 0.0136], ["C", 0.8327, 0.4979, 0.0112], ["C", 0.0025, 0.8331, 0.0142], ["C", 0.0032, 0.3345, 0.0137], ["Si", 0.1661, 0.6664, 0.0556], ["Si", 0.3325, 0.0002, 0.0557], ["Si", 0.1659, 0.1655, 0.0565], ["Si", 0.3327, 0.4997, 0.0568], ["Si", 0.5012, 0.835, 0.0552], ["Si", 0.5004, 0.333, 0.057], ["Si", 0.6682, 0.6682, 0.0558], ["Si", 0.8332, 0.0004, 0.0556], ["Si", 0.6658, 0.1665, 0.0554], ["Si", 0.8337, 0.4994, 0.0545], ["Si", 0.0009, 0.833, 0.0557], ["Si", 0.0006, 0.3337, 0.0555], ["C", 0.1667, 0.5, 0.0697], ["C", 0.3333, 0.8333, 0.0697], ["C", 0.1667, 1.0, 0.0697], ["C", 0.3333, 0.3333, 0.0697], ["C", 0.5, 0.6667, 0.0697], ["C", 0.5, 0.1667, 0.0697], ["C", 0.6667, 0.5, 0.0697], ["C", 0.8333, 0.8333, 0.0697], ["C", 0.6667, 1.0, 0.0697], ["C", 0.8333, 0.3333, 0.0697], ["C", 0.0, 0.6667, 0.0697], ["C", 0.0, 0.1667, 0.0697], ["Si", 0.1667, 0.5, 0.1117], ["Si", 0.3333, 0.8333, 0.1117], ["Si", 0.1667, 1.0, 0.1117], ["Si", 0.3333, 0.3333, 0.1117], ["Si", 0.5, 0.6667, 0.1117], ["Si", 0.5, 0.1667, 0.1117], ["Si", 0.6667, 0.5, 0.1117], ["Si", 0.8333, 0.8333, 0.1117], ["Si", 0.6667, 1.0, 0.1117], ["Si", 0.8333, 0.3333, 0.1117], ["Si", 0.0, 0.6667, 0.1117], ["Si", 0.0, 0.1667, 0.1117], ["C", 0.1667, 0.6667, 0.1257], ["C", 0.3333, 0.0, 0.1257], ["C", 0.1667, 0.1667, 0.1257], ["C", 0.3333, 0.5, 0.1257], ["C", 0.5, 0.8333, 0.1257], ["C", 0.5, 0.3333, 0.1257], ["C", 0.6667, 0.6667, 0.1257], ["C", 0.8333, 0.0, 0.1257], ["C", 0.6667, 0.1667, 0.1257], ["C", 0.8333, 0.5, 0.1257], ["C", 0.0, 0.8333, 0.1257], ["C", 0.0, 0.3333, 0.1257], ["Si", 0.1667, 0.6667, 0.1675], ["Si", 0.3333, 0.0, 0.1675], ["Si", 0.1667, 0.1667, 0.1675], ["Si", 0.3333, 0.5, 0.1675], ["Si", 0.5, 0.8333, 0.1675], ["Si", 0.5, 0.3333, 0.1675], ["Si", 0.6667, 0.6667, 0.1675], ["Si", 0.8333, 0.0, 0.1675], ["Si", 0.6667, 0.1667, 0.1675], ["Si", 0.8333, 0.5, 0.1675], ["Si", 0.0, 0.8333, 0.1675], ["Si", 0.0, 0.3333, 0.1675], ["C", 1.0, 0.5, 0.1814], ["C", 0.1667, 0.8333, 0.1814], ["C", 0.0, 0.0, 0.1814], ["C", 0.1667, 0.3333, 0.1814], ["C", 0.3333, 0.6667, 0.1814], ["C", 0.3333, 0.1667, 0.1814], ["C", 0.5, 0.5, 0.1814], ["C", 0.6667, 0.8333, 0.1814], ["C", 0.5, 1.0, 0.1814], ["C", 0.6667, 0.3333, 0.1814], ["C", 0.8333, 0.6667, 0.1814], ["C", 0.8333, 0.1667, 0.1814], ["Si", 1.0, 0.5, 0.2234], ["Si", 0.1667, 0.8333, 0.2234], ["Si", 0.0, 0.0, 0.2234], ["Si", 0.1667, 0.3333, 0.2234], ["Si", 0.3333, 0.6667, 0.2234], ["Si", 0.3333, 0.1667, 0.2234], ["Si", 0.5, 0.5, 0.2234], ["Si", 0.6667, 0.8333, 0.2234], ["Si", 0.5, 1.0, 0.2234], ["Si", 0.6667, 0.3333, 0.2234], ["Si", 0.8333, 0.6667, 0.2234], ["Si", 0.8333, 0.1667, 0.2234], ["C", 0.1667, 0.6667, 0.2373], ["C", 0.3333, 0.0, 0.2373], ["C", 0.1667, 0.1667, 0.2373], ["C", 0.3333, 0.5, 0.2373], ["C", 0.5, 0.8333, 0.2373], ["C", 0.5, 0.3333, 0.2373], ["C", 0.6667, 0.6667, 0.2373], ["C", 0.8333, 0.0, 0.2373], ["C", 0.6667, 0.1667, 0.2373], ["C", 0.8333, 0.5, 0.2373], ["C", 0.0, 0.8333, 0.2373], ["C", 0.0, 0.3333, 0.2373], ["H", 0.1667, 0.6667, 0.2611], ["H", 0.3333, 0.0, 0.2611], ["H", 0.1667, 0.1667, 0.2611], ["H", 0.3333, 0.5, 0.2611], ["H", 0.5, 0.8333, 0.2611], ["H", 0.5, 0.3333, 0.2611], ["H", 0.6667, 0.6667, 0.2611], ["H", 0.8333, 0.0, 0.2611], ["H", 0.6667, 0.1667, 0.2611], ["H", 0.8333, 0.5, 0.2611], ["H", 0.0, 0.8333, 0.2611], ["H", 0.0, 0.3333, 0.2611], ["O", 0.257, 0.5628, 0.9103], ["B", 0.9149, 0.4292, 0.7273], ["Ti", 0.6526, 0.3172, 0.6844], ["B", 0.2545, 0.259, 0.949], ["N", 0.8331, 0.9418, 0.8343], ["O", 0.822, 0.7895, 0.6962], ["O", 0.2689, 0.9049, 0.745], ["O", 0.9995, 0.8022, 0.7266], ["O", 0.2565, 0.6425, 0.7424], ["O", 0.3187, 0.8241, 0.9148], ["Ti", 0.7797, 0.9714, 0.7961], ["Ti", 0.8804, 0.2476, 0.8773], ["Ti", 0.6902, 0.1629, 0.8287], ["O", 0.4389, 0.6248, 0.8048], ["O", 0.4741, 0.1574, 0.6924], ["O", 0.8351, 0.3304, 0.8484], ["O", 0.4064, 0.0887, 0.7789], ["O", 0.3454, 0.8461, 0.6911], ["O", 0.647, 0.8087, 0.6431], ["B", 0.903, 0.691, 0.798], ["O", 0.5718, 0.9459, 0.8135], ["O", 0.2457, 0.2668, 0.9193], ["O", 0.3211, 0.7085, 0.8621], ["O", 0.656, 0.8094, 0.7723], ["O", 0.8647, 0.6937, 0.9622], ["B", 0.035, 0.9581, 0.7779], ["O", 0.7743, 0.3985, 0.721], ["O", 0.5468, 0.2018, 0.8212], ["O", 0.449, 0.5281, 0.8884], ["O", 0.4679, 0.9981, 0.9637], ["O", 0.7996, 0.1219, 0.6428], ["B", 0.9656, 0.2836, 0.7908], ["O", 0.4784, 0.9807, 0.6434], ["O", 0.6, 0.8278, 0.9126], ["O", 0.5048, 0.5121, 0.6442], ["Ti", 0.324, 0.9758, 0.9331], ["O", 0.8307, 0.8612, 0.9168], ["N", 0.3458, 0.2067, 0.9632], ["B", 0.7271, 0.8987, 0.9316], ["O", 0.1621, 0.8102, 0.6439], ["O", 0.4661, 0.1661, 0.9221], ["O", 0.1662, 0.4487, 0.6903], ["O", 0.0135, 0.5436, 0.6431], ["O", 0.0137, 0.0013, 0.9651], ["O", 0.8315, 0.1864, 0.9662], ["Ti", 0.2692, 0.5475, 0.7756], ["B", 0.3928, 0.4408, 0.7297], ["B", 0.0919, 0.6459, 0.8153], ["O", 0.5022, 0.6691, 0.6885], ["O", 0.9676, 0.6054, 0.7994], ["B", 0.2378, 0.1997, 0.8336], ["O", 0.0974, 0.4003, 0.8702], ["O", 0.3361, 0.2144, 0.813], ["O", 0.9598, 0.1112, 0.8718], ["O", 0.9864, 0.5677, 0.7384], ["O", 0.2132, 0.3494, 0.6427], ["O", 0.7043, 0.5982, 0.7465], ["B", 0.0798, 0.6729, 0.6585], ["O", 0.9371, 0.0036, 0.7749], ["Ti", 0.6056, 0.6298, 0.7787], ["N", 0.0217, 0.5079, 0.9597], ["Ti", 0.4368, 0.7675, 0.826], ["Ti", 0.2042, 0.6588, 0.9397], ["O", 0.0033, 0.0388, 0.6452], ["Ti", 0.1782, 0.7372, 0.7244], ["O", 0.1796, 0.8248, 0.9637], ["N", 0.0992, 0.3857, 0.7845], ["O", 0.023, 0.5747, 0.9107], ["O", 0.6604, 0.9811, 0.6847], ["O", 0.0621, 0.0015, 0.6935], ["O", 0.6536, 0.3324, 0.6438], ["Ti", 0.9745, 0.8599, 0.9377], ["B", 0.4283, 0.1683, 0.8043], ["O", 0.6171, 0.3133, 0.9631], ["Ti", 0.2618, 0.3834, 0.8886], ["B", 0.9597, 0.4538, 0.9308], ["Ti", 0.356, 0.01, 0.6695], ["O", 0.343, 0.6593, 0.6444], ["O", 0.6915, 0.8575, 0.962], ["B", 0.0271, 0.0823, 0.6743], ["O", 0.0044, 0.8331, 0.7925], ["N", 0.4106, 0.4934, 0.7569], ["B", 0.2792, 0.0108, 0.7634], ["O", 0.1855, 0.3172, 0.9653], ["O", 0.3725, 0.392, 0.7031], ["Ti", 0.3288, 0.4873, 0.6699], ["N", 0.6968, 0.0772, 0.8668], ["O", 0.098, 0.088, 0.8305], ["N", 0.8809, 0.3106, 0.9188], ["O", 0.7573, 0.6386, 0.8014], ["Ti", 0.7448, 0.9401, 0.8738], ["O", 0.0112, 0.1909, 0.6868], ["O", 0.3148, 0.1197, 0.6434], ["Ti", 0.8262, 0.6082, 0.7209], ["B", 0.9717, 0.0512, 0.8449], ["Ti", 0.4955, 0.8219, 0.6727], ["B", 0.4849, 0.2337, 0.9484], ["Ti", 0.6794, 0.6665, 0.6684], ["O", 0.5707, 0.7776, 0.8568], ["B", 0.9655, 0.8712, 0.7055], ["O", 0.8163, 0.677, 0.6423], ["O", 0.7605, 0.2321, 0.6829], ["O", 0.6808, 0.5137, 0.6888], ["Ti", 0.1304, 0.5835, 0.8756], ["O", 0.1438, 0.9407, 0.9179], ["O", 0.3356, 0.6602, 0.9655], ["B", 0.8326, 0.1818, 0.9363], ["O", 0.0628, 0.6717, 0.6876], ["O", 0.2745, 0.2929, 0.8565], ["N", 0.8293, 0.1781, 0.7977], ["O", 0.2293, 0.6811, 0.8051], ["B", 0.7413, 0.11, 0.6702], ["O", 0.963, 0.3351, 0.7212], ["O", 0.1698, 0.0414, 0.7662], ["B", 0.0463, 0.3235, 0.6993], ["O", 0.7916, 0.053, 0.9227], ["O", 0.0696, 0.647, 0.8455], ["Ti", 0.4503, 0.6975, 0.891]]}, "definitions": "The barrier for holes is the channel's valence edge less the insulator's, and that for electrons is the insulator's conduction edge less the channel's. By our own rule, the glass's valence edge passes over one filled level for every 20 anions, which in oxides usually puts it 0.2 to 0.7 eV under the highest, and with nitrogen can put it further. Its conduction edge passes over up to as many empty levels that are spread over fewer than ten atoms.", "run_times": ["r²SCAN and HSE06 on the channel's crystal (8 atoms): 8 s on 16 vCPUs (Intel Xeon).", "melt, quench and vibrations of the glass with PET-MAD, 6 runs (117 atoms): 2,244 to 2,780 s each on 4 vCPUs (AMD EPYC).", "r²SCAN relaxation of the glass in the DFT code, 6 runs (117 atoms): 202 to 978 s each on 16 vCPUs (AMD EPYC, Intel Xeon).", "levels of the glass in the DFT code, once with HSE06 and twice with dielectric-dependent PBE0, 6 runs (117 atoms): 269 to 354 s each on 16 vCPUs (AMD EPYC).", "melt and quench of the insulator on the channel with PET-MAD, 10 runs (286 atoms): 1,189 to 1,949 s each on 16 vCPUs (AMD EPYC).", "r²SCAN relaxation of the stack in the DFT code, 10 runs (382 atoms): 259 to 404 s each on 16 vCPUs (AMD EPYC, Intel Xeon)."]}